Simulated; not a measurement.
{"formula": "CaZnTi2O6", "space_group": "C2/c", "property": "band gap", "method": {"name": "HSE06, without phonons or spin–orbit coupling, but for the values that name the coupling", "program": "dft"}, "notes": ["HSE06's band edges were sought on its k-mesh, at points where the ground state's bands lie at or near their edges, and where its own levels pointed to a narrower gap. So a place that symmetry doesn't fix is usually taken from those bands, and is only rough.", "Coordinates of k are in the reciprocal axes of the conventional cell."], "values": {"band_gap_eV": 5.15, "gap_type": "indirect", "valence_top_at": "zone-boundary point k = (0, 1, 0)", "conduction_bottom_at": "near k = (0.08, 0.87, 0.18)", "least_direct_gap_eV": 5.18, "least_direct_gap_at": "near k = (0.04, 0.97, −0.16)", "band_gap_with_spin_orbit_eV": 5.15}, "structure": {"cell": {"a": 9.318, "b": 10.58, "c": 6.095, "beta": 114.59}, "sites": [["Ca", "4e", 0, 0.1013, 0.25], ["Zn", "4e", 0, 0.7995, 0.25], ["Ti", "8f", 0.1505, 0.4185, 0.1846], ["O", "8f", 0.1033, 0.2602, 0.0761], ["O", "8f", 0.1161, 0.4509, 0.4613], ["O", "8f", 0.1348, 0.0752, 0.6763]], "relaxed_in": "r²SCAN", "starting_structure": "a calculated one from the Alexandria database"}, "ground_state": {"method": "r²SCAN", "program": "dft", "energy_above_hull_meV_per_atom": 58, "band_gap_eV": 3.87, "magnetic_order": "none"}, "notes_on_the_results": {"notes": ["At their nearest, the two edges' k-points lie 0.24 Å⁻¹ apart.", "Spin–orbit coupling doesn't change the gap in r²SCAN on this structure, and so is taken not to change HSE06's."], "on_the_method": {"known_error": "In our tests on 35 oxides of early transition metals to which it gave over 4 eV, HSE06's gap was always wider than the measured one, mostly an edge of absorption, by 1.0 eV on average."}}, "run_times": {"this_property": ["HSE06 single point with band energies (20 atoms, 3×3×3 k-mesh, bands at 8 k-points): 28 s on 16 vCPUs (AMD EPYC).", "r²SCAN+SOC single point with band energies (20 atoms, 36 k-points, with a search for the band edges over many further k-points): 18 s on 16 vCPUs (AMD EPYC).", "Together these used 12 vCPU-minutes.", "Of these, the runs added for a study of the band edges with spin–orbit coupling (methods run: r²SCAN+SOC) used 4.8 vCPU-minutes.", "A calculation may also rest on runs that weren't added for it."]}}